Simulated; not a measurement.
{"formula": "V2Si2O7", "space_group": "P-1", "property": "altermagnetism and spin splitting", "method": {"name": "r²SCAN+U (U = 1 eV on V)", "program": "dft", "known_error": "Its classing of a given order agreed with a second analysis for all 137 antiferromagnets in our tests, so it is as sure as the calculated order and structure."}, "notes": ["In the calculated order, spins are opposed in all of the V–V pairs at 3.06 Å and in none at 3.28 Å. The real crystal's pattern can be another.", "The remaining notes are on the crystal's structure and ground state.", "In our tests on oxides, the gap in r²SCAN with a U missed measured ones by 0.5 eV on average, and was about as often too wide as too narrow.", "r²SCAN+U can choose the wrong magnetic order, or give one to a crystal that really has none."], "caution": "The crystal's structure or ground state is in some doubt; see the notes after the results.", "values": {"is_altermagnet": false, "largest_spin_moment_within_a_sphere_μB": 1.55}, "structure": {"cell": {"a": 4.639, "b": 5.112, "c": 5.32, "alpha": 105.67, "beta": 96.41, "gamma": 97.98}, "sites": [["V", "2i", 0.4905, 0.3236, 0.6914], ["Si", "2i", 0.095, 0.7724, 0.7707], ["O", "1a", 0, 0, 0], ["O", "2i", 0.2252, 0.4027, 0.3922], ["O", "2i", 0.2888, 0.9319, 0.6031], ["O", "2i", 0.2901, 0.5921, 0.9131]], "relaxed_in": "r²SCAN+U (U = 1 eV on V)", "starting_structure": "a calculated one from the Alexandria database"}, "ground_state": {"method": "r²SCAN+U", "program": "dft", "energy_above_hull_meV_per_atom": 44, "magnetic_order": "antiferromagnetic"}, "notes_on_the_results": {"notes": ["It isn't an altermagnet, since a translation takes one spin's atoms to the other's, which makes the two spins' bands the same at every k-point. None of the orders that were searched is one.", "The remaining notes are on the crystal's structure and ground state.", "Learned potentials relaxed some other structures of this formula and put them higher, and DFT didn't calculate them, so one may still be lower."]}}